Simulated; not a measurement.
{"formula": "La2Y", "space_group": "Pnma", "property": "Bader charges", "method": {"name": "r²SCAN, with Bader's analysis of the density", "program": "our DFT code", "known_error": "In our tests on over 100 crystals, our DFT code's and VASP's mean charges of an element differed by 0.01 e in the median, and by about 0.3 e at most, in perchlorates, where our DFT code's match a calculation with all the electrons."}, "notes": ["A Bader charge is not an oxidation state: in a salt it's usually smaller, and in an alloy it also counts how the atoms share the space.", "Our own script averages the atoms' charges, and gives any maximum of the density on a bond between two like atoms of a non-metal or metalloid to those atoms.", "The remaining notes are on the crystal's structure and ground state.", "r²SCAN can give a metal moments that are too large, or that the real one lacks, and can choose the wrong order."], "caution": "Some of these results are doubtful; see the notes after them.", "structure": {"cell": {"a": 7.449, "b": 5.29, "c": 11.306}, "sites": [["La", "4c", 0.1247, 0.25, 0.2494], ["La", "4c", 0.1236, 0.25, 0.5838], ["Y", "4c", 0.1237, 0.25, 0.9222]], "relaxed_in": "r²SCAN", "starting_structure": "a calculated one from the Alexandria database"}, "values": {"mean_charges_e": null}, "ground_state": {"method": "r²SCAN", "program": "our DFT code", "energy_above_hull_meV_per_atom": 19, "magnetic_order": "antiferromagnetic"}, "notes_on_the_results": {"notes": ["A run for this analysis departs from the ground state's: the energy differs by over 25 meV per atom and a moment differs by 0.19 μB. So one of the two isn't converged, or they are in different states. For that reason its figures, which follow, don't count as the crystal's values.", "Bader charges, in e, as each element's mean: La −0.04 and Y +0.08.", "The atoms' regions have mean volumes, in Å³, of: La 38.5 and Y 34.4.", "The remaining notes are on the crystal's structure and ground state.", "In its magnetic order, a distortion shifts atoms by up to 0.01 Å, which is averaged out in the structure that is given."]}, "run_times": {"this_property": ["Our DFT code, r²SCAN single point with Bader charges, 2 runs (24 atoms, 120 k-points, spin-polarised): 6.2 to 6.8 min each on 16 vCPUs (Intel Xeon)."]}}